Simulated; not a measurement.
{"formula": "MgNi2As2", "space_group": "C2/m", "property": "electric field gradients and quadrupole couplings", "method": {"name": "r²SCAN", "program": "our DFT code", "known_error": "In our tests on 74 crystals, 83 quadrupole couplings of various elements lay typically 10% from the measured ones, and within 25% four times in five, though small ones can be far off."}, "notes": ["The gradients are for atoms at rest. Vzz is the tensor's principal value of largest size. A coupling is the size of eQVzz/h, for the isotope's tabulated quadrupole moment Q (Stone, IAEA, INDC(NDS)-0833, 2021).", "The gradient at Ni is less sure than the known error says. In our repeats of gradients over 0.3 × 10²¹ V/m² that passed our other checks, our DFT code's and VASP's sizes differed by over a quarter at 17 of 48 sites of Ni and 12 of 44 of Ir, against 4% of all others."], "caution": "Some of these results are doubtful; see the notes after them.", "structure": {"cell": {"a": 5.245, "b": 6.249, "c": 5.158, "beta": 114.62}, "sites": [["Mg", "2a", 0, 0, 0], ["Ni", "4h", 0, 0.2056, 0.5], ["As", "4i", 0.3994, 0, 0.7313]], "relaxed_in": "r²SCAN", "starting_structure": "a calculated one from the Alexandria database"}, "values": {"sites": {"Mg": {"Vzz_1e21_V_per_m2": -1.57, "asymmetry": 0.5, "isotope": "25Mg", "quadrupole_coupling_size_MHz": 7.56, "highest_NQR_line_MHz": 2.17}, "Ni": {"Vzz_1e21_V_per_m2": -1.59, "asymmetry": 0.78, "isotope": "61Ni", "quadrupole_coupling_size_MHz": 6.25, "highest_NQR_line_MHz": 3.43}, "As": {"Vzz_1e21_V_per_m2": 14.1, "asymmetry": 0.03, "Vzz_axis": "at 78° to its shortest bond (to Ni)", "isotope": "75As", "quadrupole_coupling_size_MHz": 106, "highest_NQR_line_MHz": 53.1}}}, "ground_state": {"method": "r²SCAN", "program": "our DFT code", "energy_above_hull_meV_per_atom": 121, "magnetic_order": "none"}, "notes_on_the_results": {"notes": ["By Löwdin's projections, As's p orbital along the axis of Vzz holds 1.11 electrons, and the two across it 1.42 each on average. These counts move charge from anions to cations, so they compare only between sites with like neighbours, and to about 0.03 electron. In our tests such counts followed large changes of a gradient, but not always those of about 10%.", "At Mg and Ni, a coarser mesh of k-points may change the gradient by up to a quarter, or by 0.04 × 10²¹ V/m² where it is small."]}, "run_times": {"this_property": ["Our DFT code, r²SCAN single point with electric field gradients, 2 runs (5 atoms): 13 s (2,592 k-points) and 34 s (6,000 k-points) on 16 vCPUs.", "Our DFT code, r²SCAN single point (5 atoms, 1,152 k-points): 17 s on 4 vCPUs (AMD EPYC).", "Together these used 14 vCPU-minutes."]}}